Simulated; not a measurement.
{"formula": "Cu2CrS4", "space_group": "I-42m", "property": "refractive index and optical absorption", "method": {"name": "r²SCAN+rVV10 by independent particles, moved to HSE06's gap, without excitons, local fields, phonons or spin–orbit coupling", "program": "dft", "known_error": "In our tests on 54 crystals with direct gaps over 1.2 eV, it missed the refractive index measured below the gap by 3% on average, while Abbe numbers were about a quarter too high, and absorption near the edge was often only half the measured."}, "notes": ["Local fields would lower the index and the absorption most for light polarised perpendicular to its layers. In our tests on four layered semiconductors, that index less the one within the layers was 0.2 to 0.6 too high, so a large birefringence may be half the real one, and a small one many times too small or of the wrong sign.", "The onsets share the error of HSE06's gap. In our tests on eight compounds of Cr, Fe, Co or Ni without moments, HSE06's gap was always wider than the measured one, by 0.5 to 2.3 eV, about as much as it lay above plain r²SCAN's.", "Coordinates of k are in the reciprocal axes of the conventional cell.", "The remaining notes are on the crystal's structure and ground state.", "r²SCAN+rVV10 puts Cu's and Ag's filled d levels too high, so such a compound's gap is typically 0.6 to 1.1 eV too narrow, and can close."], "structure": {"cell": {"a": 5.217, "c": 9.947}, "sites": [["Cu", "4c", 0, 0.5, 0], ["Cr", "2a", 0, 0, 0], ["S", "8i", 0.2299, 0.2299, 0.1286]], "relaxed_in": "r²SCAN+rVV10", "starting_structure": "a guess, made by putting other elements into another crystal's structure, and relaxing or resizing it with learned potentials"}, "values": {"refractive_index_at_long_wavelengths": 3.08, "electronic_permittivity": 9.49, "refractive_index_at_589_nm": 3.62, "refractive_index_at_589_nm_by_polarisation": {"across c": 3.76, "along c": 3.32}, "birefringence_at_long_wavelengths": 0.341, "birefringence_at_589_nm": 0.438, "abbe_number": null, "onset_of_direct_absorption_at_1_per_μm_eV": 1.54, "onset_above_band_gap_eV": 0.39, "onset_of_direct_absorption_at_10_per_μm_eV": 1.76, "direct_absorption_at_589_nm_per_μm": 25, "efficiency_of_an_ideal_solar_cell_0.5_μm_thick_by_direct_absorption_percent": 21.5}, "ground_state": {"method": "r²SCAN+rVV10", "program": "dft", "energy_above_hull_meV_per_atom": 146, "magnetic_order": "none"}, "notes_on_the_results": {"notes": ["Every transition is moved up by 0.70 eV, which makes the least direct gap 1.42 eV, as in HSE06. The band gap in HSE06 is 1.15 eV, and without phonons nothing is absorbed between the two.", "The transition across r²SCAN+rVV10's least direct gap, at the zone-boundary point k = (0.5, 0.5, 0), is forbidden or nearly so: its Kane energy 2|p|²/m is under 0.01 eV. No transition at that point up to 3.0 eV higher has a mean Kane energy of 1 eV.", "Some polarisation reaches 1 per μm at 1.53 eV, and at 1.69 eV all of them do, a spread of 0.15 eV. By axis, it is first reached at 1.53 eV across c and 1.69 eV along c.", "Up to 8 eV, the mean ε₂, smoothed, has peaks of 9.0 at 2.1 eV, 9.6 at 3.0 eV, 8.4 at 4.2 eV and 5.3 at 5.9 eV.", "Light of 589 nm lies above the direct gap, so the index there is the real part of a complex one, which we haven't tested and which can change fast with the wavelength. The mean index doesn't rise from 656 nm to 486, where it is 3.97 and 3.34, so it has no Abbe number.", "Sunlight (AM1.5G) offers 42.2 mA/cm² above the band gap of 1.15 eV, of which a film 500 nm thick on a mirror, with no reflection at its front, absorbs 27.5 by direct transitions. With only the radiative loss of a perfect absorber with that gap, a film's efficiency would be 21.5%."]}, "run_times": {"this_property": ["HSE06 single point with band energies (7 atoms, 5×5×5 k-mesh, bands at 5 k-points): 51 s on 16 vCPUs (AMD EPYC).", "r²SCAN+rVV10 single point with independent-particle optics, 2 runs (7 atoms, 245 k-points): 25 s (1 k-point for the optics, 16 empty bands) and 2.0 min (32 empty bands) on 4 vCPUs (AMD EPYC).", "Together these used 23 vCPU-minutes."]}}